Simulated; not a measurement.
{"formula": "SrZr6O2F22", "space_group": "P6_3mc", "property": "relaxed structure and formation energy", "method": {"name": "r²SCAN", "program": "dft", "known_error": "On oxides and halides in our tests, it missed measured formation enthalpies by 0.07 eV per atom and volumes by 1% on average. Its competing phases and elements may have used any of our builds. Put on one zero, their energies agreed within 0.13 meV per atom in nine of ten, but about one magnetic run in fifty ended in another state."}, "notes": ["A learned potential took the relaxation's first steps, and DFT finished it. No distortion of lower symmetry was looked for, except any that an order of spins or orbitals brings, so the crystal may be unstable against one.", "The hull is built from a list of measured and predicted phases of these elements, in the same method. Most of those were relaxed by a learned potential and then loosely by DFT, which in a few left the potential's cell as it was.", "In our tests the cohesive energies of 22 transition metals missed by 0.4 eV per atom on average, and a compound carries its elements' errors in proportion.", "A label such as Zr1 counts that element's sites, in the structure's order.", "Our list of phases has no other structure of this formula, so none was compared.", "The gap of a halide in r²SCAN is typically 25 to 35% too narrow, by our tests."], "structure": {"cell": {"a": 7.51, "c": 15.03}, "sites": [["Sr", "2b", "1/3", "2/3", 0.0069], ["Zr", "6c", 0.1731, 0.8269, 0.3751], ["Zr", "6c", 0.1791, 0.8209, 0.652], ["O", "2b", "1/3", "2/3", 0.3535], ["O", "2b", "1/3", "2/3", 0.6772], ["F", "2a", 0, 0, 0.3074], ["F", "6c", 0.1135, 0.8865, 0.118], ["F", "6c", 0.1244, 0.8756, 0.9275], ["F", "6c", 0.1971, 0.8029, 0.5148], ["F", "6c", 0.4918, 0.5082, 0.1143], ["F", "6c", 0.493, 0.507, 0.9114], ["F", "12d", 0.0019, 0.331, 0.7635]], "relaxed_in": "r²SCAN", "before_relaxation": {"source": "a guess, made by putting other elements into another crystal's structure, and relaxing or resizing it with learned potentials", "space_group": "P6_3mc", "cell": {"a": 7.512, "c": 15.048}, "sites": [["Sr", "2b", "1/3", "2/3", 0], ["Zr", "6c", 0.173, 0.827, 0.3747], ["Zr", "6c", 0.1795, 0.8205, 0.6516], ["O", "2b", "1/3", "2/3", 0.3524], ["O", "2b", "1/3", "2/3", 0.6782], ["F", "2a", 0, 0, 0.3105], ["F", "6c", 0.1127, 0.8873, 0.1189], ["F", "6c", 0.1258, 0.8742, 0.9282], ["F", "6c", 0.1974, 0.8026, 0.5143], ["F", "6c", 0.4921, 0.5079, 0.1143], ["F", "6c", 0.494, 0.506, 0.9103], ["F", "12d", 0.0026, 0.33, 0.7637]]}}, "values": {"formation_energy_eV_per_atom": -4.059, "energy_above_hull_meV_per_atom": 0, "cohesive_energy_eV_per_atom": 6.02, "band_gap_eV": 5.5, "gap_is_direct": true, "least_direct_gap_eV": 5.5, "density_g_per_cm3": 4.91, "volume_Å3_per_atom": 11.84, "magnetic_order": "none", "dimensions_of_bonding": 3, "is_polar": true, "nearest_neighbours_Å": {"Zr–O": 2.04, "Zr–F": 2.08, "F–F": 2.43, "Sr–F": 2.53}, "neighbours": {"Sr": "9 F (3 at 2.53, 3 at 2.62 and 3 at 2.97 Å) [3 more F at 3.31 Å]", "Zr1": "8 F at 2.09 to 2.47 Å and 1 O at 2.11 Å", "Zr2": "1 O at 2.04 Å and 7 F at 2.08 to 2.23 Å", "O1": "3 Zr at 2.11 Å", "O2": "3 Zr at 2.04 Å", "F1": "3 F at 2.43 Å and 3 Zr at 2.47 Å", "F2, F4 and F7": "2 Zr at 2.08 to 2.12 Å (147 to 165° apart)", "F3": "2 Zr at 2.16 Å (129° apart) and 1 Sr at 2.97 Å", "F5 and F6": "2 Zr at 2.23 to 2.24 Å (103 to 107° apart) and 1 Sr at 2.53 to 2.62 Å"}, "shortest_distances_of_other_pairs_Å": {"Zr–Zr": 3.48}, "lowest_mixture_of_other_formulas": [{"formula": "ZrF4", "space_group": "P2_1/c", "share_of_atoms": 0.645, "formation_energy_eV_per_atom": -4.045, "structure_is_from": "the Materials Project"}, {"formula": "SrZr3O4F6", "space_group": "Fm-3m", "share_of_atoms": 0.226, "formation_energy_eV_per_atom": -3.995, "structure_is_by_analogy": true}, {"formula": "SrZrF6", "space_group": "Cmme", "share_of_atoms": 0.129, "formation_energy_eV_per_atom": -4.164, "structure_is_from": "the Materials Project"}], "energy_above_that_mixture_meV_per_atom": -10}, "notes_on_the_results": {"notes": ["Through its 9 F, Sr shares edges with 6 Zr, and corners with 6 Zr. Through its 1 O and 8 F, Zr1 shares edges with 2 Sr and 4 Zr, and corners with 3 Zr. Through its 1 O and 7 F, Zr2 shares edges with 2 Zr, and corners with 2 Sr and 5 Zr.", "The formation energy is relative to fcc Sr (ferromagnetic in r²SCAN, unlike the real metal; the moments lower that metal by about 8 meV per Sr atom), ω-Zr (lower in r²SCAN than its usual form), O₂ molecules and F₂ molecules.", "The relaxed crystal is itself among the listed phases, one built by analogy with a form of PbZr₆O₂F₂₂.", "No moments survive from a start with parallel spins.", "The band gap is direct, at H. The valence bands are as high at K, to within 0.01 eV."]}, "run_times": {"relaxation_and_ground_state": ["The learned potential PET-MAD, first guess at the structure, which DFT may not use (62 atoms): 22 s on 4 vCPUs (AMD EPYC).", "r²SCAN single point, 2 runs (62 atoms): 23 s (18 k-points, spin-polarised) and 23 s (75 k-points) on 16 vCPUs (AMD EPYC).", "r²SCAN relaxation (62 atoms, 18 k-points, 6 steps): 27 s on 16 vCPUs (AMD EPYC).", "r²SCAN single point with band energies, 3 runs (62 atoms, 18 k-points): from 28 s (bands at 11 k-points) to 37 s (bands at 19 k-points) on 16 vCPUs (AMD EPYC), summing to 96 s.", "Together these used 47 vCPU-minutes."]}}